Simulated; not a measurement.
{"formula": "Ag2AsPSe4", "space_group": "P1", "property": "band gap under pressure", "method": {"name": "r²SCAN+rVV10, from cells of slightly less and more volume with the shape and atoms relaxed, at 0 K", "program": "dft", "known_error": "In our tests of r²SCAN on nine mostly stiff crystals without moments, the gap's dE/d ln V was on average 1.0 eV from the measured one and its dE/dP 7 meV per GPa, though a soft crystal's error per GPa can be many times that."}, "notes": ["The remaining notes are on the crystal's structure and ground state.", "r²SCAN+rVV10 puts Cu's and Ag's filled d levels too high, so such a compound's gap is typically 0.6 to 1.1 eV too narrow, and can close."], "caution": "Some of these results are doubtful; see the notes after them.", "values": {"gap_slope_with_pressure_meV_per_GPa": -94.3, "gap_slope_with_log_volume_eV": 1.81, "least_direct_gap_slope_with_log_volume_eV": 0.9, "hydrostatic_bulk_modulus_GPa": 19.2}, "structure": {"cell": {"a": 5.795, "b": 5.79, "c": 6.183, "alpha": 90.95, "beta": 91.35, "gamma": 99.41}, "sites": [["Ag", "1a", 0, 0, 0], ["Ag", "1a", -0.0169, 1.0108, 0.4965], ["As", "1a", 0.3582, 0.618, 0.8109], ["P", "1a", 0.5884, 0.3524, 0.3123], ["Se", "1a", 0.2408, 0.4038, 0.1378], ["Se", "1a", 0.3958, 0.2453, 0.6279], ["Se", "1a", 0.6195, 0.9776, 0.2375], ["Se", "1a", 0.9596, 0.6384, 0.7433]], "relaxed_in": "r²SCAN+rVV10", "starting_structure": "a calculated one from the Alexandria database"}, "ground_state": {"method": "r²SCAN+rVV10", "program": "dft", "energy_above_hull_meV_per_atom": 87, "band_gap_eV": 1.64, "magnetic_order": "none"}, "notes_on_the_results": {"notes": ["With 2% less and more volume (steps of 0.02 in ln V), and the shape and atoms relaxed, the pressure changes by +0.41 and −0.36 GPa, which is a bulk modulus of 19.2 GPa. Each 1% of volume changes a by 0.26%, b by 0.36% and c by 0.25%, and the angles too.", "The r²SCAN+rVV10 gap changes by −39 meV when squeezed and by +33 meV when stretched, so dE/d ln V is 1.81 eV and dE/dP is −94.3 meV per GPa.", "The least direct gap changes by −17 meV when squeezed and by +19 meV when stretched, so its dE/d ln V is 0.90 eV and its dE/dP is −46.9 meV per GPa.", "A slope of under 1 eV in the volume is within the method's error, so even its sign is unsure."]}, "run_times": {"this_property": ["r²SCAN+rVV10 relaxation in a fixed cell, 11 runs (8 atoms, 200 k-points): from 17 s (3 steps) to 87 s (6 steps) on 16 vCPUs, summing to 9.8 min.", "r²SCAN+rVV10 single point with band energies, 3 runs (8 atoms, 48 k-points, bands at 98 k-points): 7 to 11 s each on 16 vCPUs, summing to 27 s.", "Together these used 2.7 vCPU-hours."]}}